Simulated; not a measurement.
{"formula": "Cs4Sc3NpSe8", "space_group": "R-3m", "property": "Mössbauer parameters", "of": {"nucleus": "237Np"}, "method": {"name": "r²SCAN+rVV10", "program": "dft", "known_error": "In our tests its isomer shifts missed 6 measured ones by 6 mm/s on average, of a range of 92."}, "notes": ["The parameters are for atoms at rest. They are calculated with harder PAW data than usual. Velocities are for the γ ray of 59.54 keV. The coupling is eQVzz, for the ground level's tabulated quadrupole moment Q of +3886 mb (Stone, IAEA, INDC(NDS)-0833, 2021).", "The isomer shift is against NpAl₂, from the density at the nucleus by a straight line that is fitted to the measured shifts of 6 sites. So few sites, of which only one is in a metal, make the known error itself unsure. The one of Np(VI) was missed by 16 mm/s when it was left out of the fit. We haven't compared this nucleus's calculated couplings with measured ones.", "Spin–orbit coupling is left out, which can move the gradients at and beside Np. In our tests it moved some heavy elements' by next to nothing, and Bi's in Bi₂Se₃ by over half.", "The gradients are those of the magnetic state, whose order, uneven filling of the orbitals or slight distortion can give a site a gradient or an asymmetry that the structure's symmetry forbids.", "The remaining notes are on the crystal's structure and ground state.", "A partly filled 5f shell has several states in r²SCAN, and a calculation can end in one that is up to 0.1 eV per atom above the lowest, with another gap and another ranking of the magnetic orders.", "The ground state's moments on neptunium are the spins alone, without the orbital moments that spin–orbit coupling brings. The real moments on neptunium, and their order, may be quite different, or they may vanish.", "r²SCAN puts the filled 5f levels of neptunium too high and the empty ones too low, so the real gap may be much wider than r²SCAN's.", "The ground state's two gaps alone don't show whether spin–orbit coupling has inverted the bands.", "r²SCAN+rVV10 can choose the wrong magnetic order, or give one to a crystal that really has none."], "caution": "The crystal's structure or ground state is in some doubt; see the notes after the results.", "values": {"sites": {"Np": {"isomer_shift_mm_per_s": 20, "quadrupole_coupling_mm_per_s": null}}}, "structure": {"cell": {"a": 8.196, "c": 24.79}, "sites": [["Cs", "3a", 0, 0, 0], ["Cs", "9e", 0.5, 0, 0], ["Sc", "9d", 0.5, 0, 0.5], ["Np", "3b", 0, 0, 0.5], ["Se", "6c", 0, 0, 0.2256], ["Se", "18h", 0.1585, 0.8415, 0.106]], "relaxed_in": "r²SCAN+rVV10", "starting_structure": "a calculated one from the Alexandria database"}, "ground_state": {"method": "r²SCAN+rVV10", "program": "dft", "energy_above_hull_meV_per_atom": 18, "magnetic_order": "ferromagnetic", "kind_of_order_is_decided_in_this_method": false}, "notes_on_the_results": {"notes": ["At Np the calculation gives a quadrupole coupling eQVzz of +18.33 mm/s, from Vzz = +9.37 at 53° to its shortest bond (to Se) and η = 0.66, with Vzz in 10²¹ V/m².", "No quadrupole coupling is given as a value, since the f shell may be partly filled, and this calculation can't be relied on for which of its orbitals are filled.", "No hyperfine field is given, since at Np it usually comes mostly from the 5f electrons' orbital moment, which needs spin–orbit coupling.", "The remaining notes are on the crystal's structure and ground state.", "The magnetic order is undecided, since the lowest states are too close to rank with confidence."]}, "run_times": {"this_property": ["r²SCAN+rVV10 single point with electric field gradients (16 atoms, 84 k-points, spin-polarised, 800 eV cutoff): 12 min on 16 vCPUs (Intel Xeon)."]}}